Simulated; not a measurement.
{"formula": "Ni13In9", "space_group": "C2/m", "property": "plasma frequency and Fermi velocity", "method": {"name": "r²SCAN", "program": "The DFT code and BoltzTraP2 26.3.1", "known_error": "In our tests on 28 metals, its plasma frequencies missed the measured ones by 13% in the median and were mostly too high, most of all in the magnets Fe and FeSn, at 1.7 and 2.6 times the measured."}, "notes": ["BoltzTraP2 interpolated the bands from 3675 irreducible k-points. The sums over the Fermi surface are at 300 K, without spin–orbit coupling. The plasma frequency is Drude's, unscreened. All electrons are taken to have one mean free path λ, which isn't calculated. Correlations that make electrons heavier are left out."], "values": {"plasma_frequency_eV": 3.11, "rms_fermi_velocity_1e5_m_per_s": 3.14, "resistivity_times_mean_free_path_1e-16_ohm_m2": 17.3, "lowest_plasma_frequency_eV": 2.51, "highest_plasma_frequency_eV": 3.51, "resistivity_times_mean_free_path_along_best_axis_1e-16_ohm_m2": 13.9, "resistivity_times_mean_free_path_along_worst_axis_1e-16_ohm_m2": 24.2}, "structure": {"cell": {"a": 10.401, "b": 8.354, "c": 8.999, "beta": 125.36}, "sites": [["Ni", "2a", 0, 0, 0], ["Ni", "4f", 0.25, 0.25, 0.5], ["Ni", "4h", 0, 0.264, 0.5], ["Ni", "4i", 0.2601, 0, 0.0199], ["Ni", "4i", 0.4528, 0, 0.6764], ["Ni", "8j", 0.1946, 0.2579, 0.1595], ["In", "2b", 0, 0.5, 0], ["In", "4i", 0.1753, 0, 0.6177], ["In", "4i", 0.2903, 0, 0.3342], ["In", "8j", 0.0414, 0.2115, 0.8097]], "relaxed_in": "r²SCAN", "starting_structure": "a calculated one from the Materials Project"}, "ground_state": {"method": "r²SCAN", "program": "dft", "energy_above_hull_meV_per_atom": 56, "magnetic_order": "none"}, "notes_on_the_results": {"notes": ["The plasma frequency is 3.51 eV at 3° from the normal to the ab plane, 3.22 along b and 2.51 at 3° from a, with a root mean square of 3.11.", "The resistivity times λ is 13.9 × 10⁻¹⁶ Ω m² at 6° from the normal to the ab plane, 16.5 along b and 24.2 at 6° from a, with a harmonic mean of 17.3."]}, "run_times": {"this_property": ["r²SCAN single point with band energies, 17 runs (22 atoms, 144 k-points): from 25 s (bands at 72 k-points) to 86 s (bands at 525 k-points) on 16 vCPUs (AMD EPYC), summing to 18 min.", "BoltzTraP2, band interpolation and Boltzmann transport, 4 runs (22 atoms): from 3 s (12 bands, 72 irreducible k-points) to 11 s (13 bands, 1,363 irreducible k-points) on 4 vCPUs, summing to 22 s.", "BoltzTraP2, band interpolation and Boltzmann transport (22 atoms, 13 bands, 3,675 irreducible k-points): 28 s on 32 vCPUs (AMD EPYC).", "Together these used 5.0 vCPU-hours."]}}